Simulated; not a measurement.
{"formula": "LaAuZnIn", "space_group": "F-43m", "property": "plasma frequency and Fermi velocity", "method": {"name": "r²SCAN", "program": "The DFT code and BoltzTraP2 26.3.1", "known_error": "In our tests on 28 metals, its plasma frequencies missed the measured ones by 13% in the median and were mostly too high, most of all in the magnets Fe and FeSn, at 1.7 and 2.6 times the measured."}, "notes": ["BoltzTraP2 interpolated the bands from 84 irreducible k-points. The sums over the Fermi surface are at 300 K, without spin–orbit coupling. The plasma frequency is Drude's, unscreened. All electrons are taken to have one mean free path λ, which isn't calculated. Correlations that make electrons heavier are left out."], "values": {"plasma_frequency_eV": 6.14, "rms_fermi_velocity_1e5_m_per_s": 9.21, "resistivity_times_mean_free_path_1e-16_ohm_m2": 12.3}, "structure": {"cell": {"a": 7.13}, "sites": [["La", "4a", 0, 0, 0], ["Au", "4c", 0.25, 0.25, 0.25], ["Zn", "4d", 0.75, 0.75, 0.75], ["In", "4b", 0.5, 0.5, 0.5]], "relaxed_in": "r²SCAN", "starting_structure": "a calculated one from the Alexandria database"}, "ground_state": {"method": "r²SCAN", "program": "dft", "energy_above_hull_meV_per_atom": 88, "magnetic_order": "none"}, "notes_on_the_results": {"notes": ["On their own k-mesh, these sums have 0.39 states per eV and atom at the Fermi level."]}, "run_times": {"this_property": ["r²SCAN single point with band energies, 3 runs (4 atoms, 8×8×8 k-mesh): from 9 s (bands at 35 k-points) to 15 s (bands at 320 k-points) on 4 vCPUs (AMD EPYC), summing to 33 s.", "BoltzTraP2, band interpolation and Boltzmann transport, 2 runs (4 atoms): 5 s (3 bands, 84 irreducible k-points) and 8 s (2 bands, 35 irreducible k-points) on 4 vCPUs (AMD EPYC).", "Together these used 3.1 vCPU-minutes."]}}